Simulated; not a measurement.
{"material": "amorphous SiO₂/largely crystalline HfO₂ with an oxide layer of 75% Zr and 25% Ga", "family": "dipole layers between amorphous silica and largely crystalline hafnia", "design": {"dopant": "Ga", "codopant": "Zr", "share": 75}, "added_cations_1e14_per_cm2": {"Ga": 1.81, "Zr": 5.44}, "method": "Learned potentials made this structure. NEP89 quenched the two films, and PET-MAD relaxed them, and then, with every mass set to 25 u, melted the middle of the stack at 5000 K, held it at 3200 K for 4.5 ps, cooled it to 1400 K in 9 ps and then to 100 K, and relaxed it. r²SCAN at 500 eV (PAW, Γ point, dipole correction) then relaxed it for up to 12 steps, towards 0.12 eV/Å. Atoms tagged 0 stayed where the potentials put them, and those tagged 2 moved as one body. The undoped stacks' and crystalline oxides' values were calculated beforehand in the DFT code, with the same PAW files. A threshold shift is the vacuum step of a blank, which is the same stack with a layer of HfO₂, less this stack's.", "check_against_measurements": "This method missed its check: for six elements, differences between mean shifts were 0.32 V off, where 0.25 was allowed and predicting no change gives 0.44. That supports a large change's direction, and not its size. The other quantities are unchecked. No measured shift was compared for Ga. No measured shift was compared for Zr.", "limits": "There is no silicon channel, gate metal or fixed charge, and the layer was put at the interface by hand. The potentials have no explicit long-range electrostatics. PET-MAD's energies favour large dipoles more than r²SCAN's do, so it probably exaggerates differences between layers. The slab's free faces can set its gap. The melt's height is fixed by an assumed volume for each oxide, which the added thickness mostly repeats.", "note": "This is one small glass. Its step scatters from glass to glass by 0.6 to 1.2 V, depending on the layer, so only the mean of many is a prediction. A state's shares are as the DFT code divides it among the atoms, and another division would give other shares.", "zero_of_the_shifts": "The blank only adds HfO₂ to HfO₂, which should shift nothing, yet its vacuum step lies 0.26 ± 0.05 V from that of the stack with no layer, for an unknown cause. So the zero of these shifts is unsure by about that much, and those from the blank were mostly more negative than the measured ones. This layer's mean shift is negative from the blank and positive from the stack with no layer, so the calculation doesn't show which way it moves a threshold.", "threshold_shift_of_all_cells_V": {"mean": -0.152, "standard_error": 0.068, "cells": 128, "mean_from_the_stack_with_no_layer": 0.113}, "r2SCAN": {"vacuum_step_hafnia_less_silica_eV": -2.287, "slab_gap_eV": 3.899, "highest_filled_state_shares": {"Si": 0.03, "O": 0.95, "Hf": 0.0, "Zr": 0.02, "Ga": 0.0}, "lowest_empty_state_shares": {"Si": 0.0, "O": 0.39, "Hf": 0.06, "Zr": 0.54, "Ga": 0.0}, "threshold_shift_V": 1.02, "largest_force_left_eV_per_angstrom": 0.068, "dopants": {"Ga": {"effective_coordination_number": 3.86, "oxygen_bond_angstrom": 1.839, "share_of_its_oxygens_on_Si": 0.44, "share_of_its_oxygens_on_Hf": 0.33}, "Zr": {"effective_coordination_number": 4.61, "oxygen_bond_angstrom": 2.034, "share_of_its_oxygens_on_Si": 0.33, "share_of_its_oxygens_on_Hf": 0.5}}, "Si_O_Si_bridges": 42, "oxygens_on_one_Si": 12, "O_O_bonds": 0}, "structure_from_the_learned_potentials": {"cell_angstrom": [10.5, 10.5, 29.0], "elements": "Si O Si O O O O O O Si O O Si O O O Si O O O Si O O O Si O O O O O Si O Si Si Si Si Si Si O O O O O Si Si O O O Si O O Si O Si Si O O Si O Si O O O O Si O O O O O Si O O O O Hf O O O O Hf O O Hf O Hf Hf O O O O O Hf O Hf O Hf O Hf Hf Hf O Hf O Hf O Hf O Hf O O Hf O O Hf O Hf O O O O O O Hf Hf Hf Hf O O O O Hf O O O O O O O O O Hf O O Zr Ga O Zr Zr Zr Zr O O O O O O O O Zr O O O O O O Ga", "tags": "11010110011110111000000011111010111100011100100100101001100110111001000112222112122212121111211211121212221122211211221112111221122222221111221211111111111111111111111", "positions_angstrom": [[9.861, 3.716, 12.934], [0.149, 4.276, 14.275], [9.562, 9.841, 6.462], [0.53, 9.115, 12.148], [8.583, 8.67, 5.854], [8.826, 2.523, 13.214], [3.003, 5.047, 14.337], [3.155, 3.699, 8.017], [9.185, 4.072, 5.757], [4.273, 5.317, 13.354], [3.655, 0.226, 9.772], [10.492, 0.77, 10.853], [7.833, 8.015, 9.691], [2.905, 9.26, 7.75], [1.774, 6.853, 11.71], [5.547, 3.563, 9.571], [2.858, 9.378, 9.348], [1.441, 1.63, 7.453], [7.373, 2.01, 5.936], [2.531, 6.176, 7.467], [7.741, 3.559, 6.388], [5.068, 5.57, 7.747], [2.299, 7.861, 5.526], [6.284, 1.317, 8.208], [3.952, 0.754, 11.297], [1.398, 2.779, 9.732], [9.206, 8.905, 10.07], [4.223, 4.128, 12.225], [6.063, 2.247, 13.763], [8.574, 0.166, 7.479], [7.754, 5.755, 11.705], [7.752, 3.458, 8.044], [3.228, 6.786, 10.988], [6.817, 2.603, 9.083], [5.357, 3.605, 11.194], [3.57, 8.871, 14.781], [7.122, 0.737, 6.952], [2.515, 6.272, 5.849], [0.587, 4.054, 7.472], [5.145, 1.932, 11.388], [2.506, 1.391, 11.725], [3.413, 5.582, 9.9], [2.121, 0.061, 5.548], [1.067, 1.28, 5.884], [1.17, 7.828, 12.895], [4.037, 5.784, 5.372], [10.129, 0.573, 5.549], [1.286, 9.361, 9.694], [3.575, 5.255, 8.301], [0.416, 9.106, 6.974], [6.678, 4.466, 11.67], [7.108, 8.424, 6.553], [10.466, 7.248, 13.741], [5.492, 5.781, 6.186], [1.964, 9.177, 6.424], [6.576, 8.663, 10.445], [3.541, 8.128, 10.145], [1.657, 3.068, 8.189], [7.347, 8.009, 8.112], [1.107, 1.952, 11.087], [8.05, 6.463, 10.234], [6.373, 9.893, 6.393], [4.263, 6.625, 12.293], [0.56, 3.099, 12.061], [0.043, 9.634, 10.685], [0.985, 2.749, 5.175], [1.237, 5.369, 5.301], [7.594, 2.117, 10.408], [6.233, 7.219, 5.92], [6.572, 4.59, 5.86], [0.334, 4.105, 5.872], [7.175, 6.955, 12.615], [5.742, 6.685, 18.126], [2.294, 8.192, 22.005], [0.531, 3.258, 23.82], [4.043, 7.078, 22.292], [5.788, 5.672, 21.806], [6.566, 0.142, 15.755], [3.964, 4.32, 19.948], [7.547, 0.451, 23.757], [7.573, 2.9, 18.37], [4.038, 3.262, 23.818], [0.537, 0.449, 23.763], [4.036, 1.827, 22.293], [7.425, 10.202, 12.697], [0.542, 7.075, 22.298], [9.307, 5.43, 19.676], [7.534, 3.261, 23.816], [9.253, 1.592, 18.204], [7.516, 6.818, 20.098], [0.535, 6.819, 20.133], [3.957, 8.361, 16.332], [9.285, 4.411, 23.393], [5.123, 8.656, 14.284], [5.771, 5.428, 19.726], [2.281, 0.415, 21.808], [9.231, 0.188, 19.674], [5.813, 1.602, 18.146], [7.326, 1.606, 12.354], [2.284, 4.41, 23.393], [2.202, 0.183, 19.734], [5.786, 2.943, 21.998], [0.466, 8.133, 18.487], [4.035, 5.702, 23.759], [0.532, 1.825, 22.291], [4.049, 8.51, 23.82], [7.62, 8.069, 18.42], [0.61, 4.308, 19.836], [5.788, 4.412, 23.387], [7.542, 8.511, 23.818], [5.793, 8.195, 21.996], [5.809, 0.201, 19.639], [9.28, 9.306, 18.109], [9.286, 5.671, 21.812], [2.283, 5.524, 19.635], [2.307, 1.707, 18.401], [9.296, 9.663, 23.389], [9.296, 8.193, 22.005], [4.084, 6.829, 20.126], [7.18, 7.614, 16.354], [4.106, 1.554, 20.145], [0.547, 8.508, 23.825], [0.753, 5.905, 16.251], [4.146, 8.0, 18.351], [0.405, 2.841, 18.424], [7.538, 1.827, 22.287], [5.795, 9.66, 23.388], [7.143, 3.292, 16.337], [3.916, 9.565, 19.621], [5.79, 0.418, 21.806], [7.534, 5.703, 23.765], [7.542, 7.078, 22.292], [4.039, 0.451, 23.762], [2.284, 2.939, 22.008], [9.291, 0.418, 21.802], [2.279, 5.667, 21.81], [0.54, 9.486, 19.983], [5.866, 9.266, 18.037], [7.506, 1.559, 20.1], [7.533, 4.295, 19.874], [0.536, 5.7, 23.77], [2.294, 9.66, 23.394], [7.512, 9.538, 19.91], [9.285, 2.945, 22.0], [6.159, 8.752, 12.363], [10.016, 5.983, 14.876], [1.747, 9.821, 17.718], [2.254, 0.91, 16.456], [5.849, 1.907, 15.627], [1.761, 4.368, 15.724], [6.679, 5.489, 16.026], [9.114, 5.013, 12.266], [0.957, 2.444, 16.324], [0.48, 1.561, 20.114], [2.436, 8.143, 13.913], [5.485, 5.395, 14.464], [8.347, 5.518, 15.251], [2.372, 4.251, 17.844], [9.324, 6.831, 18.226], [4.093, 2.894, 18.5], [2.291, 7.106, 18.288], [9.298, 4.085, 18.089], [3.078, 10.407, 14.971], [5.709, 4.172, 18.08], [4.516, 10.037, 12.152], [3.853, 2.249, 16.36], [6.016, 8.959, 15.965]]}, "structure_after_r2SCAN": {"cell_angstrom": [10.5, 10.5, 29.0], "elements": "Si O Si O O O O O O Si O O Si O O O Si O O O Si O O O Si O O O O O Si O Si Si Si Si Si Si O O O O O Si Si O O O Si O O Si O Si Si O O Si O Si O O O O Si O O O O O Si O O O O Hf O O O O Hf O O Hf O Hf Hf O O O O O Hf O Hf O Hf O Hf Hf Hf O Hf O Hf O Hf O Hf O O Hf O O Hf O Hf O O O O O O Hf Hf Hf Hf O O O O Hf O O O O O O O O O Hf O O Zr Ga O Zr Zr Zr Zr O O O O O O O O Zr O O O O O O Ga", "tags": "11010110011110111000000011111010111100011100100100101001100110111001000112222112122212121111211211121212221122211211221112111221122222221111221211111111111111111111111", "positions_angstrom": [[9.598, 3.717, 12.864], [-0.174, 4.334, 14.201], [9.562, 9.841, 6.462], [0.384, 9.19, 12.058], [8.583, 8.67, 5.854], [8.603, 2.506, 13.189], [2.656, 5.074, 14.191], [3.155, 3.699, 8.017], [9.185, 4.072, 5.757], [3.966, 5.318, 13.261], [3.456, 0.309, 9.766], [10.358, 0.838, 10.763], [7.715, 8.061, 9.694], [2.905, 9.26, 7.75], [1.538, 6.856, 11.572], [5.461, 3.579, 9.508], [2.724, 9.433, 9.326], [1.441, 1.63, 7.453], [7.373, 2.01, 5.936], [2.531, 6.176, 7.467], [7.741, 3.559, 6.388], [5.068, 5.57, 7.747], [2.299, 7.861, 5.526], [6.284, 1.317, 8.208], [3.756, 0.83, 11.282], [1.368, 2.834, 9.737], [9.068, 8.963, 10.048], [3.981, 4.146, 12.119], [5.798, 2.321, 13.675], [8.574, 0.166, 7.479], [7.519, 5.8, 11.681], [7.752, 3.458, 8.044], [3.034, 6.824, 10.933], [6.76, 2.633, 9.062], [5.164, 3.651, 11.115], [3.211, 8.904, 14.661], [7.122, 0.737, 6.952], [2.515, 6.272, 5.849], [0.587, 4.054, 7.472], [4.961, 1.987, 11.317], [2.322, 1.45, 11.769], [3.361, 5.623, 9.88], [2.121, 0.061, 5.548], [1.067, 1.28, 5.884], [0.899, 7.824, 12.745], [4.037, 5.784, 5.372], [10.129, 0.573, 5.549], [1.14, 9.415, 9.602], [3.575, 5.255, 8.301], [0.416, 9.106, 6.974], [6.43, 4.543, 11.632], [7.108, 8.424, 6.553], [10.128, 7.253, 13.497], [5.492, 5.781, 6.186], [1.964, 9.177, 6.424], [6.432, 8.712, 10.415], [3.381, 8.199, 10.173], [1.657, 3.068, 8.189], [7.347, 8.009, 8.112], [0.957, 2.014, 11.058], [7.894, 6.516, 10.248], [6.373, 9.893, 6.393], [4.011, 6.658, 12.266], [0.325, 3.139, 12.007], [-0.091, 9.708, 10.596], [0.985, 2.749, 5.175], [1.237, 5.369, 5.301], [7.47, 2.168, 10.434], [6.233, 7.219, 5.92], [6.572, 4.59, 5.86], [0.334, 4.105, 5.872], [6.928, 6.986, 12.603], [5.294, 6.764, 17.97], [1.842, 8.279, 21.836], [0.079, 3.345, 23.651], [3.591, 7.165, 22.123], [5.336, 5.758, 21.637], [6.119, 0.238, 15.637], [3.515, 4.407, 19.802], [7.095, 0.538, 23.588], [7.143, 2.982, 18.23], [3.587, 3.349, 23.649], [0.085, 0.536, 23.594], [3.585, 1.914, 22.124], [7.194, 10.208, 12.713], [0.091, 7.162, 22.129], [8.871, 5.515, 19.514], [7.083, 3.348, 23.647], [8.816, 1.672, 18.037], [7.068, 6.907, 19.942], [0.077, 6.906, 19.968], [3.52, 8.409, 16.215], [8.833, 4.498, 23.224], [4.772, 8.66, 14.199], [5.319, 5.511, 19.565], [1.829, 0.502, 21.639], [8.794, 0.27, 19.506], [5.366, 1.685, 17.98], [7.092, 1.608, 12.334], [1.833, 4.497, 23.224], [1.749, 0.264, 19.555], [5.335, 3.03, 21.829], [0.029, 8.214, 18.307], [3.583, 5.789, 23.59], [0.081, 1.912, 22.122], [3.597, 8.597, 23.651], [7.195, 8.162, 18.279], [0.176, 4.392, 19.665], [5.336, 4.499, 23.218], [7.09, 8.598, 23.649], [5.341, 8.282, 21.828], [5.355, 0.296, 19.471], [8.838, 9.394, 17.954], [8.834, 5.758, 21.644], [1.84, 5.609, 19.479], [1.878, 1.776, 18.216], [8.844, 9.75, 23.22], [8.844, 8.28, 21.836], [3.644, 6.92, 19.974], [6.791, 7.706, 16.243], [3.661, 1.653, 19.982], [0.096, 8.595, 23.656], [0.397, 6.054, 16.09], [3.712, 8.083, 18.207], [-0.034, 2.922, 18.247], [7.086, 1.914, 22.118], [5.344, 9.747, 23.219], [6.743, 3.378, 16.223], [3.468, 9.665, 19.459], [5.338, 0.505, 21.637], [7.082, 5.79, 23.596], [7.091, 7.165, 22.124], [3.588, 0.538, 23.593], [1.832, 3.026, 21.839], [8.839, 0.505, 21.633], [1.827, 5.754, 21.641], [0.098, 9.564, 19.816], [5.424, 9.354, 17.896], [7.062, 1.649, 19.941], [7.087, 4.39, 19.711], [0.085, 5.787, 23.601], [1.842, 9.747, 23.225], [7.068, 9.64, 19.753], [8.833, 3.032, 21.831], [5.929, 8.78, 12.313], [9.656, 6.061, 14.705], [1.297, 9.912, 17.546], [1.817, 0.993, 16.258], [5.427, 2.005, 15.51], [1.397, 4.483, 15.608], [6.339, 5.556, 15.932], [8.852, 5.012, 12.216], [0.541, 2.557, 16.183], [0.044, 1.646, 19.94], [2.106, 8.117, 13.822], [5.137, 5.381, 14.403], [8.001, 5.61, 15.144], [1.954, 4.346, 17.714], [8.882, 6.908, 18.063], [3.642, 2.988, 18.339], [1.852, 7.203, 18.158], [8.86, 4.168, 17.945], [2.719, 10.446, 14.832], [5.26, 4.248, 17.937], [4.334, 10.12, 12.131], [3.408, 2.348, 16.195], [5.626, 9.044, 15.852]]}, "run_times": ["melt and quench of 2 cells with the learned potential PET-MAD, 64 runs (167 atoms): 3,161 to 8,061 s each on 4 vCPUs (AMD EPYC).", "r²SCAN relaxation, 128 runs (167 atoms): 102 to 1,540 s each on 16 vCPUs (AMD EPYC, Intel Xeon).", "HSE06 single point, 4 runs (167 atoms): 429 to 644 s each on 16 vCPUs (AMD EPYC)."]}